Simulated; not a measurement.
{"property": "migration barrier of a dopant or an impurity", "host": "Ge", "host_structure": "diamond-cubic", "guest": "Ga", "defect": "interstitial Ga", "charge": 1, "unpaired_electrons": 0, "choice_of_charge": "A rough first look in r²SCAN tried the charges +3 and +1, and set aside +3, for which it had no lowest form that held its carriers. This one was taken as the only one left. It needn't be the stable one at a given Fermi level.", "definition": "The highest point of the lowest path that was found on which the guest can travel without end in at least one direction, counted from the defect's lowest form (a form is a relaxed local minimum), at a fixed charge and spin. As for diffusion in equilibrium, the path needn't pass through that form, though a guest that starts there has to get out of it first. The guest may take a host atom's site while that atom stays beside it (within 3.3 Å for the lowest form, unless the path has a lower one, and about 4.7 Å on the way, or 0.3 Å more in the larger cell). It leaves out the energy to form the defect, and any trapping at others.", "method": "Plane-wave PAW DFT in our DFT code, on the host's r²SCAN lattice, with the supercell fixed and all atoms free. Forms were relaxed from many starts and joined by climbing-image elastic bands, in r²SCAN at 420 eV, in 64 sites with 2×2×2 k-points. The search then went on from its low forms and hops in 216 sites with one mean-value k-point. In all it took 76 relaxations and 51 bands in r²SCAN. r²SCAN's barrier is from single points on the deciding structures, at 520 eV with 2×2×2 k-points. HSE06's adds to each of those the change from r²SCAN to HSE06 in the 64-site cell, where both relaxed the forms and the bands. HSE06 had no search of its own. The barrier has no spin polarisation. Single points at 420 eV, with the searches' k-points, then tested the lowest form and the highest saddle against r²SCAN's triplet and, if that lay under 2.5 eV above, against a start with opposite spins. Warnings about magnetism can come from those. A charged cell has a uniform background, and no correction, which would nearly cancel in a barrier. There is no zero-point, thermal, spin–orbit or added dispersion term.", "known_errors": "Against measured barriers of interstitials, r²SCAN missed 13 in covalent semiconductors, mostly silicon, by 0.11 eV on average (at worst 0.75 too low); 5 of H, Li and He in TiO₂, SnO₂ and In₂O₃ by 0.42 eV on average (at worst 1.15 too low); and 10 loosely measured ones, most in nitrides, by 0.43 eV on average (at worst 1.15 too low). HSE06 did about as well. None was of a halogen or in HfO₂, ZrO₂ or Al₂O₃, and a measured barrier can include trapping or be along a harder direction. The search can miss a lower form or path. A second one, with other random starts and twice the effort, moved 3 of 97 barriers by over 0.1 eV. VASP, on the same structures, came within 0.02 eV of 18 r²SCAN barriers of closed-shell defects in hosts with a gap, on average, and 0.11 at worst.", "migration_barrier_eV": {"r2SCAN": 1.13, "HSE06": 1.23}, "r2SCAN_barrier_is_for_travel": "in all three dimensions", "directions": {"about": "These are r²SCAN's as relaxed, and those by extent count from form A. Directions and planes are in the conventional cell, and stand for their equivalents, which together may span more dimensions than one path does. All but the lowest had a lighter search, and so are upper bounds.", "r2SCAN_barriers_by_extent_of_travel_eV": {"in all three dimensions": 1.15}}, "path": {"about": "Structures and energies here are r²SCAN's as relaxed, before the final single points, and energies count from form A. A letter stands for all of a form's copies by symmetry, and a hop may be taken either way. Up to five of the lowest forms are listed, with those on the path. Other atoms than those named may lie well off their sites.", "forms": {"A": {"r2SCAN_energy_eV": 0.0, "is": "Ga between the sites. Nearest to the guest are 4 Ge at 2.59 to 2.60 Å and 6 Ge at 2.90 to 2.91 Å."}, "B": {"r2SCAN_energy_eV": 0.22, "is": "Ga 0.3 Å from a site of Ge, with a displaced Ge atom 2.4 Å from it. Nearest to the guest are 5 Ge at 2.38 to 2.63 Å."}, "C": {"r2SCAN_energy_eV": 0.4, "is": "Ga on a site of Ge, with a displaced Ge atom 2.7 Å from it. Nearest to the guest are 5 Ge at 2.42 to 2.74 Å."}}, "hops": [{"hop": 1, "between": ["A", "A"], "largest_moves": "Ga by 2.5 Å", "r2SCAN_energies_along_it_eV": [0.0, 0.37, 1.15, 0.7, 0.13, 0.01], "is_the_highest": true}], "a_sequence_of_hops_that_repeats": [1], "at_the_highest_saddle": "Nearest to the guest are 6 Ge at 2.55 to 2.56 Å."}, "r2SCAN_as_relaxed_by_sites_in_the_supercell_eV": {"64": 1.13, "216": 1.15, "64, for the larger cell's form and saddle": 1.13}, "structures": {"about": "The cells are the host's r²SCAN ones. The atoms are those within 4.5 Å of the guest, in Å from it, as r²SCAN relaxed them. The saddle needn't lie beside the lowest form.", "space_group": "Fd-3m (227)", "conventional_cell_ang": [[5.675, 0.0, 0.0], [0.0, 5.675, 0.0], [0.0, 0.0, 5.675]], "supercell_ang": [[0.0, -17.025, 0.0], [-17.025, 0.0, 0.0], [0.0, 0.0, -17.025]], "lowest_form": ["Ga 0.00 0.00 0.00", "Ge 1.49 -1.49 -1.50", "Ge -1.50 -1.49 1.49", "Ge 1.49 1.50 1.49", "Ge -1.50 1.50 -1.50", "Ge 0.00 -2.90 0.00", "Ge 0.00 0.00 2.90", "Ge 2.90 0.00 0.00", "Ge 0.00 2.91 0.00", "Ge -2.91 0.00 0.00", "Ge 0.00 0.00 -2.91"], "highest_saddle": ["Ga 0.00 0.00 0.00", "Ge 0.79 -0.79 2.29", "Ge -0.79 0.79 -2.29", "Ge 0.80 2.29 -0.80", "Ge -2.29 -0.80 -0.80", "Ge -0.80 -2.29 0.80", "Ge 2.29 0.80 0.80", "Ge 2.10 -2.10 -2.09", "Ge -2.10 2.10 2.09", "Ge 3.57 -0.70 -0.70", "Ge 0.70 -3.57 -0.70", "Ge -0.70 3.57 0.70", "Ge -3.57 0.70 0.70", "Ge 0.70 -0.70 -3.57", "Ge -0.70 0.70 3.57"]}, "warnings_in_any_run_including_those_set_aside": {"cutoff_below_recommended": "The cutoff of 420 eV is below the recommended 500 eV.", "neb_end_point": "The last end point is at least 0.218 eV higher than another geometry on the same side of the energy maximum, so the barrier from this end point is underestimated.", "lost_moment": "An atom or the cell lost its initial magnetic moment."}, "run_times": ["a first look at one charge, with several r²SCAN relaxations side by side, in our DFT code (65 atoms): 342 s on 16 vCPUs (AMD EPYC).", "a stretch of the search, which is many r²SCAN relaxations and elastic bands, in our DFT code, 4 runs (65 atoms): 2,015 to 6,214 s each on 16 vCPUs (AMD EPYC, Intel Xeon).", "r²SCAN single point, in our DFT code, 2 runs (65 atoms): 58 to 76 s each on 16 vCPUs (AMD EPYC).", "a stretch of the search, which is many r²SCAN relaxations and elastic bands, in our DFT code, 2 runs (217 atoms): 5,908 to 6,648 s each on 32 vCPUs (AMD EPYC).", "r²SCAN single point, at the higher cutoff and on the finer mesh, in our DFT code, 2 runs (217 atoms): 649 to 703 s each on 16 vCPUs (AMD EPYC).", "relaxations in r²SCAN and then in HSE06, in our DFT code (65 atoms): 308 s on 16 vCPUs (AMD EPYC).", "elastic bands in r²SCAN and then in HSE06, with their ends' relaxations, in our DFT code (65 atoms): 1,264 s on 16 vCPUs (AMD EPYC).", "HSE06 single point, in our DFT code (65 atoms): 309 s on 16 vCPUs (AMD EPYC).", "r²SCAN single points that test a closed shell against spin-polarised states, in our DFT code (217 atoms): 734 s on 32 vCPUs (AMD EPYC).", "r²SCAN and HSE06 single points that test a closed shell against spin-polarised states, in our DFT code, 2 runs (65 atoms): 1,696 to 1,874 s each on 16 vCPUs (AMD EPYC)."]}